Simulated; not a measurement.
{"formula": "RbUTeSe", "space_group": "R3m", "property": "refractive index and optical absorption", "method": {"name": "r²SCAN+rVV10 by independent particles, moved to HSE06's gap, without excitons, local fields, phonons or spin–orbit coupling", "program": "dft", "known_error": "In our test on PbTe, whose gap spin–orbit coupling nearly closes, this method falsely made it a solar cell of 28% efficiency."}, "notes": ["Spin–orbit coupling, which is left out, splits a partly filled f shell, and may change the gap and this spectrum markedly.", "The onsets share the error of HSE06's gap. We have no test on such magnets, and in our tests on four magnetic dioxides of actinides HSE06 missed the measured gap by 0.3 eV on average.", "Coordinates of k are in the reciprocal axes of the conventional cell.", "The remaining notes are on the crystal's structure and ground state.", "A partly filled 5f shell has several states in r²SCAN, and a calculation can end in one that is up to 0.1 eV per atom above the lowest, with another gap and another ranking of the magnetic orders.", "The ground state's moments on uranium are the spins alone, without the orbital moments that spin–orbit coupling brings. The real moments on uranium, and their order, may be quite different, or they may vanish.", "r²SCAN puts the filled 5f levels of uranium too high and the empty ones too low, so the real gap may be much wider than r²SCAN's.", "With spin–orbit coupling a gap in r²SCAN+rVV10 is usually too narrow, so it needn't be nearer the real one than the gap without.", "r²SCAN+rVV10 can choose the wrong magnetic order, or give one to a crystal that really has none."], "caution": "Some of these results are doubtful; see the notes after them.", "structure": {"cell": {"a": 4.448, "c": 24.988}, "sites": [["Rb", "3a", 0, 0, 0], ["U", "3a", 0, 0, 0.1782], ["Te", "3a", 0, 0, 0.77], ["Se", "3a", 0, 0, 0.5731]], "relaxed_in": "r²SCAN+rVV10", "starting_structure": "a calculated one from the Alexandria database"}, "values": {"refractive_index_at_long_wavelengths": 2.72, "electronic_permittivity": 7.41, "refractive_index_at_589_nm": 1.92, "refractive_index_at_589_nm_by_polarisation": {"across c": 1.79, "along c": 2.22}, "birefringence_at_long_wavelengths": 0.603, "birefringence_at_589_nm": 0.435, "abbe_number": null, "onset_of_direct_absorption_at_1_per_μm_eV": 1.08, "onset_above_band_gap_eV": 0.0, "onset_of_direct_absorption_at_10_per_μm_eV": 1.13, "direct_absorption_at_589_nm_per_μm": 10, "efficiency_of_an_ideal_solar_cell_0.5_μm_thick_by_direct_absorption_percent": 32.1}, "ground_state": {"method": "r²SCAN+rVV10", "program": "dft", "energy_above_hull_meV_per_atom": 28, "magnetic_order": "ferromagnetic", "kind_of_order_is_decided_in_this_method": false}, "notes_on_the_results": {"notes": ["Spin–orbit coupling takes much of r²SCAN+rVV10's gap, so this spectrum, which lacks it, may be far from the real one.", "Every transition is moved up by 0.87 eV, which makes the least direct gap 1.08 eV, as in HSE06. That is also its band gap.", "The transition across r²SCAN+rVV10's least direct gap, at the zone-boundary point k = (0, 0.5, 1), is weak: its Kane energy 2|p|²/m is 0.33 eV, as a mean over polarisations (0.50 across c and 0.00 along c). The first transition at that point whose mean Kane energy is 1 eV or more lies 2.28 eV higher. But absorption is strong just above that gap, so the transition across the least direct gap doesn't describe the edge.", "Some polarisation reaches 1 per μm at 1.08 eV, and at 1.28 eV all of them do, a spread of 0.20 eV. By axis, it is first reached at 1.08 eV across c and 1.28 eV along c.", "Up to 8 eV, the mean ε₂, smoothed by 0.1 eV, has 5 peaks, of which the lowest in energy and the most prominent are 7.4 at 1.3 eV, 4.9 at 4.2 eV, 6.1 at 4.8 eV and 7.4 at 7.3 eV.", "Light of 589 nm lies above the direct gap, so the index there is the real part of a complex one, which we haven't tested and which can change fast with the wavelength. The mean index rises by 0.4474 from 656 to 486 nm, for an Abbe number of 2.0, which doesn't count, since the crystal absorbs at or near those wavelengths.", "Sunlight (AM1.5G) offers 44.5 mA/cm² above the band gap of 1.08 eV, of which a film 500 nm thick on a mirror, with no reflection at its front, absorbs 44.2. With only the radiative loss of a perfect absorber with that gap, a film's efficiency would be 32.1%. That is as uncertain as the absorption near the edge.", "The shift exceeds the gap that it corrects, so the strength of the absorption near the edge is uncertain. Where that absorption is strong, the index is uncertain too, even at long wavelengths. In a magnet one shift for all transitions is crude, and those within an ion's own shell, which colour many such crystals, are missing. With uranium, spin–orbit coupling could lower the edge by anything from almost nothing to about 1.2 eV, and no value from this spectrum is corrected for that. If p, d or f levels of uranium and Te form a band edge, spin–orbit coupling mixes them, which can brighten a weak or forbidden transition, though not one that parity forbids, and can shrink the spread between polarisations. r²SCAN+rVV10 misplaces the f levels of uranium, so the transitions from or to them are unreliable.", "The remaining notes are on the crystal's structure and ground state.", "The magnetic order is undecided, since the lowest states are too close to rank with confidence."]}, "run_times": {"this_property": ["HSE06 single point with band energies, 2 runs (4 atoms, 50 k-points, bands at 3 k-points, spin-polarised): 49 s to 1.9 min each on 16 vCPUs.", "PBEsol+U single point, 2 runs (4 atoms, 25 k-points, spin-polarised): 7 to 33 s each on 4 vCPUs (Intel Xeon).", "PBEsol+U search for the lowest filling of the orbitals (4 atoms, 25 k-points, spin-polarised, light settings): 16 s on 4 vCPUs (AMD EPYC).", "r²SCAN+rVV10 single point with independent-particle optics, 2 runs (4 atoms, 338 k-points, spin-polarised): 7.3 min (1 k-point for the optics, 19 empty bands) and 66 min (37 empty bands, k·p interpolation between the k-points) on 4 vCPUs (Intel Xeon).", "Together these used 5.7 vCPU-hours."]}}